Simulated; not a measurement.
{"formula": "ZrW14Mo", "space_group": "Cmmm", "property": "electric field gradients and quadrupole couplings", "method": {"name": "r²SCAN", "program": "dft", "known_error": "In our tests on 74 crystals, 83 quadrupole couplings of various elements lay typically 10% from the measured ones, and within 25% four times in five, though small ones can be far off."}, "notes": ["The gradients are for atoms at rest. Vzz is the tensor's principal value of largest size. A coupling is the size of eQVzz/h, for the isotope's tabulated quadrupole moment Q (Stone, IAEA, INDC(NDS)-0833, 2021). A site's number counts its element's sites in the structure's order.", "Spin–orbit coupling is left out, which can move the gradients at and beside W. In our tests it moved some heavy elements' by next to nothing, and Bi's in Bi₂Se₃ by over half.", "We haven't compared a gradient at W1, W2, W3, W4, W5 and W6 with measurement, so the known error doesn't cover it."], "caution": "Some of these results are doubtful; see the notes after them.", "values": {"sites": {"Zr": {"Vzz_1e21_V_per_m2": -1.46, "asymmetry": 0.83, "isotope": "91Zr", "quadrupole_coupling_size_MHz": 6.22, "highest_NQR_line_MHz": 1.69}, "W1": {"Vzz_1e21_V_per_m2": -3.07, "asymmetry": 0.59}, "W2": {"Vzz_1e21_V_per_m2": 2.92, "asymmetry": 0.92}, "W3": {"Vzz_1e21_V_per_m2": 14.4, "asymmetry": 0.02}, "W4": {"Vzz_1e21_V_per_m2": -3.66, "asymmetry": 0.41}, "W5": {"Vzz_1e21_V_per_m2": -3.48, "asymmetry": 0.26}, "W6": {"Vzz_1e21_V_per_m2": 7.91, "asymmetry": 0.31}, "Mo": {"Vzz_1e21_V_per_m2": -3.27, "asymmetry": 0.45, "Vzz_axis": "along a", "isotope": "95Mo", "quadrupole_coupling_size_MHz": 1.74, "highest_NQR_line_MHz": 0.503}}}, "structure": {"cell": {"a": 6.364, "b": 9.012, "c": 9.014}, "sites": [["Zr", "2a", 0, 0, 0], ["W", "2c", 0.5, 0, 0.5], ["W", "2d", 0, 0, 0.5], ["W", "4e", 0.25, 0.25, 0], ["W", "4f", 0.25, 0.25, 0.5], ["W", "8n", 0, 0.25, 0.2517], ["W", "8o", 0.2526, 0, 0.255], ["Mo", "2b", 0.5, 0, 0]], "relaxed_in": "r²SCAN", "starting_structure": "a calculated one from the Alexandria database"}, "ground_state": {"method": "r²SCAN", "program": "dft", "energy_above_hull_meV_per_atom": 47, "magnetic_order": "none"}, "notes_on_the_results": {"notes": ["At Mo, a coarser mesh of k-points changes the gradient by 9%.", "By Löwdin's projections, Mo's d orbitals hold 5.28 electrons, and dxy + dx²−y² − (dxz + dyz)/2 − dz² is −0.07, with z along the axis of Vzz. These counts move charge from anions to cations, so they compare only between sites with like neighbours, and to about 0.03 electron. A positive imbalance makes Vzz more positive, but uneven p orbitals, which aren't counted, often outweigh it.", "At Zr, W1, W2, W3, W4, W5 and W6, a coarser mesh of k-points may change the gradient by up to a quarter, or by 0.04 × 10²¹ V/m² where it is small.", "Where the asymmetry is near 1, Vzz's sign and axis say little."]}, "run_times": {"this_property": ["r²SCAN single point with electric field gradients, 2 runs (16 atoms): 20 s (400 k-points) and 28 s (768 k-points) on 16 vCPUs (Intel Xeon).", "r²SCAN single point (16 atoms, 864 k-points): 60 s on 16 vCPUs (Intel Xeon).", "Together these used 29 vCPU-minutes."]}}